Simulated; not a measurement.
{"formula": "KNd(SO4)2", "space_group": "P2_1/c", "property": "relaxed structure and formation energy", "method": {"name": "r²SCAN", "program": "our DFT code", "known_error": "On compounds of trivalent lanthanides with 4f in the core in our tests, it missed measured volumes by 1.5% and five formation enthalpies by 0.1 eV per atom on average. Its competing phases and elements may have used any of our builds. Put on one zero, their energies agreed within 0.13 meV per atom in nine of ten, but about one magnetic run in fifty ended in another state."}, "notes": ["A learned potential took the relaxation's first steps, and DFT finished it. No distortion of lower symmetry was looked for, except any that an order of spins or orbitals brings, so the crystal may be unstable against one.", "The hull is built from a list of measured and predicted phases of these elements, in the same method. Most of those were relaxed by a learned potential and then loosely by DFT, which in a few left the potential's cell as it was.", "A label such as S1 counts that element's sites, in the structure's order.", "Nd is calculated as trivalent, with its 4f electrons held in the core, so their moment and levels are left out. Its PAW file is pslibrary's, regenerated with an added f projector that was set by agreement with VASP.", "Holding 4f in the core leaves false steps in formation energy from one lanthanide to the next. In our tests against measurement, and relative to La₂O₃, the sesquioxides in plain r²SCAN are bound too weakly by 0.4 eV for each Pr, 0.25 for Nd and 0.1 for Sm, and too strongly by up to 0.1 for Tb to Er and 0.2 for Tm. Gd's and Lu's, with 4f in the valence, are 0.15 and 0.2 too weak on that scale. The steps are smaller in alloys. The energy above the hull mostly cancels these steps. A frozen 4f shell overstates the lanthanides' contraction. In our r²SCAN tests against measured cells, insulators' volumes were typically 2% too large with Pr or Nd and 1 to 2% too small with Dy to Tm, against 0.5% too large with Y, La or Lu.", "The gap in r²SCAN is usually too narrow, but the 4f levels that are left out, above all Pr's and Tb's, can really lie inside a wide gap, and make the real one narrower still."], "structure": {"cell": {"a": 8.568, "b": 7.186, "c": 10.7, "beta": 92.56}, "sites": [["K", "4e", 0.0638, 0.1469, 0.3437], ["Nd", "4e", 0.442, 0.6695, 0.6507], ["S", "4e", 0.2223, 0.6572, 0.4089], ["S", "4e", 0.3135, 0.1661, 0.6092], ["O", "4e", 0.1017, 0.5276, 0.3686], ["O", "4e", 0.1462, 0.1419, 0.6069], ["O", "4e", 0.1939, 0.7489, 0.5302], ["O", "4e", 0.2476, 0.6988, 0.8119], ["O", "4e", 0.3604, 0.1667, 0.188], ["O", "4e", 0.3709, 0.179, 0.482], ["O", "4e", 0.3756, 0.558, 0.437], ["O", "4e", 0.4004, 0.0107, 0.6767]], "relaxed_in": "r²SCAN", "before_relaxation": {"source": "a measured one from the Crystallography Open Database", "space_group": "P2_1/c", "cell": {"a": 8.551, "b": 7.159, "c": 10.679, "beta": 92.42}, "sites": [["K", "4e", 0.0634, 0.1463, 0.3435], ["Nd", "4e", 0.4418, 0.67, 0.6506], ["S", "4e", 0.2229, 0.657, 0.4087], ["S", "4e", 0.3134, 0.1668, 0.6095], ["O", "4e", 0.1027, 0.5282, 0.3689], ["O", "4e", 0.1469, 0.1404, 0.608], ["O", "4e", 0.1955, 0.7497, 0.5302], ["O", "4e", 0.2472, 0.7017, 0.8119], ["O", "4e", 0.3598, 0.1656, 0.1876], ["O", "4e", 0.3729, 0.1802, 0.4835], ["O", "4e", 0.375, 0.5563, 0.4359], ["O", "4e", 0.4001, 0.0133, 0.677]]}}, "values": {"formation_energy_eV_per_atom": -2.268, "energy_above_hull_meV_per_atom": 0, "band_gap_eV": 6.28, "gap_is_direct": false, "least_direct_gap_eV": 6.32, "density_g_per_cm3": 3.79, "volume_Å3_per_atom": 13.71, "magnetic_order_without_4f_moments": "none", "dimensions_of_bonding": 3, "is_polar": false, "nearest_neighbours_Å": {"S–O": 1.44, "Nd–O": 2.44, "K–O": 2.74}, "neighbours": {"K": "10 O at 2.74 to 3.27 Å [1 more O at 3.63 Å]", "Nd": "9 O at 2.44 to 2.64 Å", "S1 and S2": "4 O at 1.44 to 1.51 Å", "O1": "1 S at 1.44 Å and 2 K at 2.76 and 2.77 Å", "O2": "1 S at 1.44 Å and 3 K (1 at 2.81, 1 at 2.87 and 1 at 3.06 Å)", "O3 and O6": "1 S at 1.47 to 1.48 Å, 1 Nd at 2.44 to 2.50 Å and 1 K at 2.74 to 2.97 Å", "O4": "1 S at 1.49 Å, 1 Nd at 2.46 Å and 2 K at 2.97 and 3.27 Å", "O5": "1 S at 1.51 Å, 2 Nd at 2.55 and 2.64 Å and 1 K at 3.10 Å", "O7 and O8": "1 S at 1.51 Å and 2 Nd at 2.47 to 2.51 Å"}, "shortest_distances_of_other_pairs_Å": {"K–S": 3.48}, "lowest_mixture_of_other_formulas": [{"formula": "Nd2(SO4)3", "space_group": "C2/c", "share_of_atoms": 0.708, "formation_energy_eV_per_atom": -2.309, "structure_is_from": "the Materials Project"}, {"formula": "K2SO4", "space_group": "Pnma", "share_of_atoms": 0.292, "formation_energy_eV_per_atom": -2.047, "structure_is_from": "the Materials Project"}], "energy_above_that_mixture_meV_per_atom": -36}, "measured": ["Measured at an unlisted temperature: a = 8.551 Å, b = 7.159 Å, c = 10.679 Å and β = 92.42° (Zhurnal Strukturnoi Khimii 29, 95, 1988; COD 1540153). The relaxed volume is 0.8% larger. In the measured cell, the relaxed fractional coordinates put every atom within 0.03 Å of its measured place.", "Measured on KNd(SO4)2 (triclinic, P-1): density 3.78 g/cm³ (X-ray).", "Measured on KNd(SO4)2 (triclinic, P-1): density 3.7 g/cm³ (pycnometry).", "Measured: volume 13.61 Å³/atom (diffraction)."], "notes_on_the_results": {"notes": ["Through its 9 O, Nd shares edges with 3 Nd and 2 S, and corners with 5 S. Through its 4 O, S1 shares an edge with 1 Nd, and corners with 2 Nd. Through its 4 O, S2 shares an edge with 1 Nd, and corners with 3 Nd. That count leaves out K.", "The formation energy is relative to bcc K, double hcp Nd, orthorhombic S₈ and O₂ molecules.", "Another structure of this formula, one from the Materials Project in space group P-1, lies 5 meV per atom above the crystal, which counts as a tie, and its volume is about 2% smaller.", "The relaxed crystal is itself among the listed phases, one from the Materials Project, and the Materials Project or the COD lists a sample in its space group.", "No moments survive from a start with parallel spins.", "The band gap is indirect, from Γ to a point near k = (0.04, 0.37, 0). The least direct gap lies at a point near k = (0, 0.25, 0). Here k is in the reciprocal axes of the conventional cell."]}, "run_times": {"relaxation_and_ground_state": ["The learned potential PET-OMat, first guess at the structure, which DFT may not use (48 atoms): 10 s on 4 vCPUs (Intel Xeon).", "Our DFT code, r²SCAN single point, 2 runs (48 atoms): 17 s (18 k-points, spin-polarised) and 21 s (72 k-points) on 16 vCPUs (AMD EPYC).", "Our DFT code, r²SCAN relaxation (48 atoms, 18 k-points, 6 steps): 15 s on 16 vCPUs (AMD EPYC).", "Our DFT code, r²SCAN single point with band energies, 3 runs (48 atoms, 18 k-points): from 16 s (bands at 35 k-points) to 31 s (bands at 45 k-points) on 16 vCPUs (AMD EPYC), summing to 63 s.", "Together these used 32 vCPU-minutes."]}}